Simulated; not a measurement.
{"formula": "K2Mn(SO4)2·2H2O", "space_group": "P-1", "property": "relaxed structure and ground state", "method": {"name": "PBE", "program": "VASP 6.6.1", "in_general": "The crystal is relaxed with density functional theory in VASP, a plane-wave PAW code, using PBE, a GGA functional, with spin. DFT starts from a learned potential's guess (PET-MAD or PET-OMat) where that lies near the starting structure, and from the starting structure too where the guess goes far. A few collinear magnetic orders are tried wherever a moment survives, and the relaxation keeps the starting symmetry unless such an order lowers it. All this is at 0 K, for perfectly ordered crystals, without zero-point energy, spin–orbit coupling, a Hubbard U or long-range dispersion forces. VASP gives the energies, forces and stresses, and our own optimiser moves the atoms and the cell, with the stress corrected for the finite cutoff."}, "values": {"volume_Å3_per_atom": 12.58, "density_g_per_cm3": 2.51, "formation_energy_eV_per_atom": -1.468, "band_gap_eV": 2.69, "least_direct_gap_eV": 2.69, "magnetic_order": "antiferromagnetic", "net_spin_moment_μB_per_formula_unit": 0.0, "largest_atomic_spin_moment_μB": 4.21}, "structure": {"cell": {"a": 6.665, "b": 7.578, "c": 10.85, "alpha": 72.46, "beta": 73.68, "gamma": 68.87}, "sites": [["K", "2i", 0.2051, 0.2472, 0.1023], ["K", "2i", 0.2684, 0.7359, 0.4303], ["Mn", "2i", 0.246, 0.033, 0.7493], ["H", "2i", 0.1609, 0.4245, 0.7147], ["H", "2i", 0.2634, 0.6698, 0.8658], ["H", "2i", 0.3797, 0.6802, 0.7141], ["H", "2i", 0.362, 0.3264, 0.7927], ["S", "2i", 0.2625, 0.7802, 0.0739], ["S", "2i", 0.2626, 0.2283, 0.4129], ["O", "2i", 0.0662, 0.36, 0.3585], ["O", "2i", 0.11, 0.8748, 0.184], ["O", "2i", 0.1633, 0.6577, 0.0404], ["O", "2i", 0.1884, 0.1156, 0.5483], ["O", "2i", 0.2424, 0.7351, 0.7744], ["O", "2i", 0.2909, 0.3117, 0.7287], ["O", "2i", 0.3051, 0.938, 0.9553], ["O", "2i", 0.392, 0.0852, 0.3261], ["O", "2i", 0.4051, 0.338, 0.4187], ["O", "2i", 0.4742, 0.6613, 0.1168]], "relaxed_in": "PBE", "starting_structure": "a measured one from the Crystallography Open Database", "before_relaxation": {"space_group": "P-1", "cell": {"a": 6.574, "b": 7.332, "c": 10.7, "alpha": 72.89, "beta": 73.91, "gamma": 69.77}, "sites": [["K", "2i", 0.2094, 0.2512, 0.0997], ["K", "2i", 0.265, 0.734, 0.4267], ["Mn", "2i", 0.2475, 0.0274, 0.7495], ["H", "2i", 0.181, 0.409, 0.7205], ["H", "2i", 0.271, 0.668, 0.841], ["H", "2i", 0.335, 0.685, 0.718], ["H", "2i", 0.337, 0.327, 0.7836], ["S", "2i", 0.254, 0.7761, 0.0755], ["S", "2i", 0.2665, 0.2269, 0.4162], ["O", "2i", 0.0743, 0.3671, 0.363], ["O", "2i", 0.1087, 0.8808, 0.1824], ["O", "2i", 0.1417, 0.6583, 0.0441], ["O", "2i", 0.1894, 0.1053, 0.5476], ["O", "2i", 0.238, 0.7229, 0.7717], ["O", "2i", 0.2877, 0.3141, 0.7306], ["O", "2i", 0.3091, 0.9291, 0.9554], ["O", "2i", 0.3931, 0.089, 0.3244], ["O", "2i", 0.412, 0.3316, 0.4296], ["O", "2i", 0.4595, 0.6484, 0.1208]]}}, "measured": ["Measured at an unlisted temperature: a = 6.574 Å, b = 7.332 Å, c = 10.700 Å, α = 72.89°, β = 73.91° and γ = 69.77° (Zeitschrift für Kristallographie 217, 242, 2002; COD 8103745). The relaxed volume is 5.4% larger. In the measured cell, the relaxed fractional coordinates put every atom but H within 0.15 Å of its measured place, and every H within 0.28 Å. A measured place of H is often rough, above all where it was found with X-rays, which hardly see H and put it too near the atom that it is bonded to."], "notes_on_the_results": {"notes": ["Relaxed K₂Mn(SO₄)₂·2H₂O: space group P-1, 38 atoms in the primitive cell, 12.58 Å³ per atom, 2.51 g/cm³", "Neighbours: K1 has 9 O at 2.78 to 3.02 Å. K2 has 8 O (7 at 2.81 to 2.92 and 1 at 3.31 Å) [1 more O at 3.43 Å]. Mn has 6 O at 2.18 to 2.25 Å [MnO₆ octahedron, angles 85 to 96°]. H1 and H2 have 1 O at 0.98 to 0.99 Å, and face 1 O at 1.81 to 1.92 Å (O–H···O 148 to 165°). H3 and H4 have 1 O at 1.00 Å, and face 1 O at 1.70 to 1.72 Å (O–H···O 161 to 170°). S1 and S2 have 4 O at 1.48 to 1.51 Å. O1, O3 and O9 have 1 S at 1.48 to 1.49 Å and 2 K at 2.84 to 3.02 Å. O2, O7 and O8 have 1 S at 1.51 Å, 1 Mn at 2.19 to 2.25 Å (S–O–Mn 132 to 136°) and 2 K at 2.78 to 3.02 Å. O4 has 1 S at 1.51 Å, 1 Mn at 2.18 Å (S–O–Mn 141°) and 2 K at 2.81 and 3.31 Å. O5 and O6 have 2 H at 0.98 to 1.00 Å (108 to 109° apart), 1 Mn at 2.18 to 2.20 Å and 1 K at 2.88 to 2.92 Å. O10 has 1 S at 1.49 Å and 1 K at 2.81 Å. The shortest K–S distance is 3.42 Å and K–Mn 3.98 Å.", "DFT ends in this structure both from the starting structure and from a learned potential's guess.", "Formation energy: −1.468 eV per atom, from bcc K (space group Im-3m), α-Mn (space group I-43m, taken as ferrimagnetic, unlike the real metal), H₂ molecules, orthorhombic S₈ (space group Fddd) and O₂ molecules.", "Magnetism: antiferromagnetic, with no net moment. Spins are opposed in all of the Mn–Mn pairs at 5.49 Å and in all at 5.58 Å. The spins form alternating (001) layers, 5.1 Å apart. The moments within atomic spheres, whose radii are about 0.4 of each atom's shortest bond and so grow with it, are Mn ±4.21 μB.", "This is the lowest state found from ten collinear starts. On the structure relaxed from parallel spins, rougher runs with fewer k-points give the states these energies in meV per Mn, by the share of Mn–Mn pairs that are opposed: this order (all at 5.49 Å, all at 5.58 Å, none at 6.67 Å and none at 7.58 Å), −4.9; all at 5.49 Å, all at 5.58 Å, none at 6.67 Å and all at 7.58 Å, −3.1; all at 5.49 Å, all at 5.58 Å, all at 6.67 Å and none at 7.58 Å, −2.8; all at 5.49 Å, all at 5.58 Å, all at 6.67 Å and all at 7.58 Å, −0.4; parallel, 0. With the full k-points, and relaxed only where that promised a gain, this state lies 4.8 meV per Mn below parallel spins. Relaxing this order promised next to no gain, so its structure is the one to which the parallel start relaxed. The list leaves out further states, from −0.1 up.", "Band gap (PBE): 2.69 eV, direct, at the zone-boundary point k = (0.5, 0.5, 0). The conduction bands are as low at the zone-boundary point k = (0.5, 0.5, 0.5), to within 0.01 eV. Here k is in the reciprocal axes of the conventional cell."]}, "run_times": {"this_calculation": ["The learned potential PET-OMat, first guess at the structure, which DFT may not use (38 atoms): 15 s on 4 vCPUs (Intel Xeon).", "VASP, PBE single point, 19 runs (spin-polarised): from 91 s (38 atoms, 12 k-points, light settings) to 14 min (76 atoms, 9 k-points, light settings) on 32 vCPUs, summing to 2.1 h.", "The learned potential PET-OMat, finite-difference Hessian to precondition DFT's relaxation, 2 runs (38 atoms): 20 to 21 s each on 4 vCPUs (AMD EPYC).", "VASP, PBE relaxation, 2 runs (38 atoms, 12 k-points, spin-polarised): 17 min (6 steps) and 48 min (19 steps) on 32 vCPUs (AMD EPYC).", "VASP, PBE single point with band energies (38 atoms, 48 k-points, bands at 176 k-points, spin-polarised): 59 min on 32 vCPUs (AMD EPYC).", "Together these used 132 vCPU-hours."]}}